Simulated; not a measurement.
{"formula": "CaGaGe3", "space_group": "P2_1/m", "property": "band gap", "method": {"name": "HSE06, without phonons or spin–orbit coupling", "program": "dft", "known_error": "In our tests HSE06 closed several narrow gaps, of up to 0.3 eV, and an optical one of 0.75 eV. A zero can also be false where the real crystal has a lower symmetry."}, "structure": {"cell": {"a": 4.258, "b": 8.208, "c": 6.758, "beta": 106.62}, "sites": [["Ca", "2e", 0.0033, 0.25, 0.0062], ["Ga", "2e", 0.2923, 0.25, 0.5969], ["Ge", "2e", 0.6949, 0.25, 0.3899], ["Ge", "4f", 0.4635, 0.0034, 0.8132]], "relaxed_in": "r²SCAN", "starting_structure": "a calculated one from the Alexandria database"}, "values": {"band_gap_eV": 0.0}, "ground_state": {"method": "r²SCAN", "program": "dft", "energy_above_hull_meV_per_atom": 112, "band_gap_eV": 0.0, "magnetic_order": "none"}, "run_times": {"this_property": ["HSE06 single point with band energies (10 atoms, 72 k-points, bands at 9 k-points): 25 s on 16 vCPUs (AMD EPYC)."]}}